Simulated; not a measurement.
{"material": "Ag on c-BN(001)", "family": "contacts to nitride semiconductors", "design": {"semiconductor": "c-BN", "face": "(001)", "contact": "Ag"}, "name": "Ag on c-BN(001)", "semiconductor": "c-BN", "semiconductor_face": "(001)", "contact": "Ag", "contact_structure": "fcc", "contact_space_group": "Fm-3m", "spin": "none, so any magnetic order is left out", "terminating_element": null, "segregated_element": null, "method": "Periodic cells of alternating semiconductor and contact, each with two interfaces and its own orientation of the contact, which takes the strain. The learned potential PET-MAD chose each cell's endings and arrangement. Our DFT code then relaxed all but the semiconductor's middle in r²SCAN (PAW, 480 eV). A barrier joins r²SCAN's Fermi level to the bulk's HSE06 band edges through the electrostatic potential in that middle, with spin–orbit coupling in the valence edge. It and the interface energy are means of the cell's two interfaces. The interface energy is against the bulk semiconductor and the strained contact, whose strain energy is the learned potential's, at the chemical potentials given, which are in the middle of any range that is left free, and against the pure element for any added atoms. That with no reservoir has each cell at the potentials that favour it least, of those that the two crystals allow. A relaxation has settled once its forces are under 0.12 eV/Å and the next step promises under 0.03 eV, or once they are under 0.35 eV/Å and two steps have gained under 0.03 eV.", "check_against_measurements": {"summary": "This method failed its comparison with measurements on such contacts. Against published electron barriers of 13 contacts on GaN and AlN, it was 1.16 eV off (root mean square), though studies of n-type and p-type layers differ by more than that among themselves. Within one study, the difference between two contacts was 1.00 eV off, which is worse than the 0.42 eV of predicting none. AlGaN₂, BN, most compounds and interface energies are unchecked. That comparison came before the search was made to favour stoichiometric faces, and a rerun of most of its cases was still worse than predicting none. The calculated gaps of GaN and AlN are 3.15 and 5.61 eV, against a measured 3.43 (Liu et al., MRS Proceedings) and 6.02 (Physical Review B 82, 075208, 2010). So these values are this method's, and aren't known to be a real contact's.", "properties": {}}, "notes": ["every interface is clean and at 0 K; the search lets the outer 3 to 4 Å of each crystal mix, which for a reactive metal can take up most or all of the contact, as that may be only 11 Å thick", "the search is short and can miss the lowest arrangement, and the barriers have no image lowering or band bending", "the k-mesh is shifted to leave out the zone's centre, so states at a band's very edge aren't sampled; a negative barrier means that the Fermi level lies in the band, and its size is rough", "VASP supplied the band edges' small steps from the k-mesh to the true extrema, and the spin–orbit shift", "in choosing the cells, any more or less N than a stoichiometric face has was priced at whichever end of the semiconductor's range of chemical potentials favours it least"], "electron_barrier_eV": 2.15, "hole_barrier_eV": 3.63, "hse06_band_gap_eV": 5.78, "interface_energy_J_per_m2": 5.73, "interface_energy_with_no_reservoir_J_per_m2": 5.81, "values_are": "means over the cells", "cells_without_a_result": 0, "barrier_standard_error_eV": 0.22, "barrier_standard_error_is": "from these cells' scatter", "chemical_potentials_against_the_elements_eV": {"B": -1.32, "N": -1.32, "Ag": 0.0}, "cells": [{"contact_face": "(111)", "contact_strains_percent": [1.6, 0.6], "area_angstrom2": 52.2, "formula": "Ag42B80N80", "electron_barrier_eV": 2.35, "hole_barrier_eV": 3.43, "interface_energy_J_per_m2": 5.69, "rough_electron_barriers_at_the_semiconductors_upper_and_lower_faces_from_the_field_in_its_middle_eV": [1.94, 2.76], "k_mesh": [6, 4, 1], "largest_force_eV_per_angstrom": 0.331, "relaxation_settled": true, "thickest_mixed_layer_angstrom": 0.0, "contact_atoms": 42, "contact_atoms_over_3.6_angstrom_from_the_semiconductors": 28, "structure_from_the_learned_potential": {"lattice_angstrom": [[-5.11, 0.0, 0.0], [-2.555, -10.22, 0.0], [-2.086, 0.699, 33.385]], "species": ["Ag", "Ag", "Ag", "Ag", "Ag", "Ag", "Ag", "Ag", "Ag", "Ag", "Ag", "Ag", "Ag", "Ag", "N", "N", "N", "N", "B", "B", "B", "B", "B", "B", "B", "B", "N", "N", "N", "N", "N", "N", "N", "N", "B", "B", "B", "B", "B", "B", "B", "B", "N", "N", "N", "N", "N", "N", "N", "N", "B", "B", "B", "B", "B", "B", "B", "B", "N", "N", "N", "N", "N", "N", "N", "N", "B", "B", "B", "B", "B", "B", "B", "B", "N", "N", "N", "N", "N", "N", "N", "N", "B", "B", "B", "B", "B", "B", "B", "B", "N", "N", "N", "N", "N", "N", "N", "N", "B", "B", "B", "B", "B", "B", "B", "B", "N", "N", "N", "N", "N", "N", "N", "N", "B", "B", "B", "B", "B", "B", "B", "B", "N", "N", "N", "N", "N", "N", "N", "N", "B", "B", "B", "B", "B", "B", "B", "B", "N", "N", "N", "N", "N", "N", "N", "N", "B", "B", "B", "B", "B", "B", "B", "B", "N", "N", "N", "N", "N", "N", "N", "N", "B", "B", "B", "B", "B", "B", "B", "B", "N", "N", "N", "N", "Ag", "Ag", "Ag", "Ag", "Ag", "Ag", "Ag", "Ag", "Ag", "Ag", "Ag", "Ag", "Ag", "Ag", "Ag", "Ag", "Ag", "Ag", "Ag", "Ag", "Ag", "Ag", "Ag", "Ag", "Ag", "Ag", "Ag", "Ag"], "cartesian_positions_angstrom": [[-4.63, -2.111, -12.379], [-2.106, -0.607, -12.336], [-2.118, -3.609, -12.326], [-4.699, -7.93, -12.227], [-4.717, -5.048, -12.212], [-7.216, -9.408, -12.202], [-2.126, -6.448, -12.093], [-1.256, -2.058, -10.194], [-3.819, -3.672, -10.025], [-3.826, -0.832, -9.991], [-3.853, -9.404, -9.937], [-6.408, -7.917, -9.841], [-3.887, -6.388, -9.843], [-1.284, -4.945, -9.321], [-3.832, -2.594, -8.167], [-1.271, -2.596, -8.154], [-3.829, -7.762, -8.073], [-6.384, -9.977, -8.055], [-2.554, -2.571, -7.451], [-5.103, -2.572, -7.44], [-4.852, -7.692, -7.084], [-2.809, -7.691, -7.08], [-5.384, -10.18, -7.072], [-7.397, -10.187, -7.083], [-5.522, -5.123, -7.022], [-2.13, -5.127, -7.007], [-2.54, -1.247, -6.369], [-5.117, -1.243, -6.367], [-5.112, -6.417, -6.337], [-2.562, -3.869, -6.354], [-2.542, -6.42, -6.326], [-5.1, -3.87, -6.356], [-2.563, -8.939, -6.268], [-5.101, -8.929, -6.263], [-1.27, -1.264, -5.452], [-3.833, -3.85, -5.464], [-3.83, -1.286, -5.428], [-1.274, -3.813, -5.416], [-3.828, -6.372, -5.386], [-6.377, -6.419, -5.367], [-6.388, -8.926, -5.336], [-3.83, -8.955, -5.332], [-3.833, -2.559, -4.551], [-1.276, -2.543, -4.538], [-3.832, -5.112, -4.52], [-1.271, -5.118, -4.512], [-6.39, -10.223, -4.5], [-3.825, -7.658, -4.49], [-1.278, -0.007, -4.497], [-6.382, -7.666, -4.484], [-5.11, -10.223, -3.592], [-5.102, -7.659, -3.576], [-5.104, -5.112, -3.602], [-2.556, -10.222, -3.592], [-2.548, -7.663, -3.575], [-2.553, -5.11, -3.607], [-2.556, -2.554, -3.627], [-5.106, -2.553, -3.627], [-5.11, -8.942, -2.71], [-5.11, -6.387, -2.71], [-5.11, -3.832, -2.71], [-2.555, -8.942, -2.71], [-2.555, -6.387, -2.71], [-2.555, -3.832, -2.71], [-2.555, -1.278, -2.71], [-5.11, -1.278, -2.71], [-1.278, -1.278, -1.807], [-3.832, -8.942, -1.807], [-3.832, -6.387, -1.807], [-3.832, -1.278, -1.807], [-6.387, -8.942, -1.807], [-6.387, -6.387, -1.807], [-1.278, -3.832, -1.807], [-3.832, -3.832, -1.807], [-1.278, 0.0, -0.903], [-3.832, -7.665, -0.903], [-3.832, -5.11, -0.903], [-3.832, 0.0, -0.903], [-6.387, -7.665, -0.903], [-6.387, -5.11, -0.903], [-1.278, -2.555, -0.903], [-3.832, -2.555, -0.903], [-5.11, -2.555, 0.0], [0.0, 0.0, 0.0], [-2.555, -7.665, 0.0], [-2.555, -2.555, 0.0], [-2.555, 0.0, 0.0], [-5.11, -7.665, 0.0], [-5.11, -5.11, 0.0], [-2.555, -5.11, 0.0], [-5.11, -1.278, 0.903], [-2.555, -8.942, 0.903], [-2.555, -6.387, 0.903], [-2.555, -1.278, 0.903], [-5.11, -8.942, 0.903], [-5.11, -6.387, 0.903], [-5.11, -3.832, 0.903], [-2.555, -3.832, 0.903], [-3.832, -3.832, 1.807], [-3.832, -1.278, 1.807], [-6.387, -8.942, 1.807], [-1.278, -3.832, 1.807], [-1.278, -1.278, 1.807], [-3.832, -8.942, 1.807], [-3.832, -6.387, 1.807], [-6.387, -6.387, 1.807], [-3.832, -2.555, 2.71], [-3.832, 0.0, 2.71], [-6.387, -7.665, 2.71], [-1.278, -2.555, 2.71], [-1.278, 0.0, 2.71], [-3.832, -7.665, 2.71], [-3.832, -5.11, 2.71], [-6.387, -5.11, 2.71], [-2.554, -5.111, 3.602], [-2.554, -2.556, 3.606], [-2.554, -0.007, 3.6], [-5.109, -5.114, 3.6], [-5.109, -2.564, 3.603], [0.0, -0.006, 3.599], [-2.555, -7.668, 3.598], [-5.109, -7.666, 3.596], [-2.553, -8.95, 4.498], [-5.114, -8.948, 4.499], [-2.557, -6.383, 4.505], [-5.11, -6.384, 4.504], [-5.11, -1.29, 4.514], [-2.558, -1.286, 4.524], [-5.108, -3.839, 4.531], [-2.552, -3.834, 4.532], [-3.832, -8.944, 5.37], [-6.386, -6.395, 5.385], [-6.39, -8.947, 5.384], [-3.833, -6.387, 5.389], [-3.837, -1.274, 5.406], [-1.276, -1.278, 5.403], [-1.273, -3.85, 5.422], [-3.83, -3.847, 5.422], [-3.833, -7.658, 6.269], [-6.386, -7.676, 6.28], [-3.834, -10.223, 6.297], [-6.39, -10.219, 6.315], [-6.385, -5.127, 6.333], [-3.829, -2.556, 6.344], [-3.833, -5.128, 6.348], [-1.272, -2.558, 6.351], [-5.097, -7.66, 7.139], [-2.568, -7.663, 7.144], [-5.095, -10.187, 7.176], [-2.577, -10.186, 7.178], [-2.574, -2.558, 7.219], [-5.08, -2.553, 7.223], [-2.528, -5.173, 7.229], [-5.131, -5.164, 7.233], [-5.076, -8.931, 8.055], [-2.594, -8.932, 8.06], [-2.531, -6.43, 8.14], [-5.131, -6.43, 8.139], [-2.54, -3.853, 8.171], [-2.561, -1.238, 8.166], [-5.105, -1.236, 8.166], [-5.095, -3.849, 8.179], [-6.388, -6.942, 8.81], [-3.84, -8.66, 8.877], [-1.279, -1.522, 8.933], [-1.262, -3.56, 8.949], [-3.811, -4.158, 8.97], [-3.836, -0.853, 8.968], [-6.391, -8.764, 8.966], [-3.828, -6.447, 9.163], [-6.382, -10.018, 9.88], [-3.844, -7.731, 9.921], [-1.27, -2.535, 9.927], [-3.824, -5.147, 9.946], [-2.613, -8.707, 11.682], [-5.213, -7.291, 11.69], [-2.468, -5.774, 11.709], [-5.097, -1.406, 11.724], [-2.562, 0.04, 11.731], [-5.073, -4.399, 11.765], [-2.565, -2.865, 11.794], [-6.791, -7.237, 14.008], [-6.812, -10.139, 14.017], [-4.24, -8.708, 14.04], [-4.241, -2.864, 14.036], [-1.67, -4.337, 14.061], [-1.679, -1.375, 14.042], [-4.238, -5.808, 14.084], [-3.362, -10.159, 16.393], [-5.936, -8.69, 16.39], [-3.383, -7.244, 16.414], [-0.815, -2.87, 16.39], [-3.363, -1.397, 16.374], [-5.952, -5.796, 16.439], [-3.383, -4.326, 16.408], [-5.033, -1.406, 18.712], [-5.051, -10.141, 18.725], [-2.522, -8.689, 18.758], [-5.085, -4.353, 18.785], [-2.5, -2.88, 18.741], [-5.078, -7.24, 18.827], [-2.553, -5.782, 18.814]]}, "structure_relaxed_in_r2scan": {"lattice_angstrom": [[-5.11, 0.0, 0.0], [-2.555, -10.22, 0.0], [-2.116, 0.736, 33.343]], "species": ["Ag", "Ag", "Ag", "Ag", "Ag", "Ag", "Ag", "Ag", "Ag", "Ag", "Ag", "Ag", "Ag", "Ag", "N", "N", "N", "N", "B", "B", "B", "B", "B", "B", "B", "B", "N", "N", "N", "N", "N", "N", "N", "N", "B", "B", "B", "B", "B", "B", "B", "B", "N", "N", "N", "N", "N", "N", "N", "N", "B", "B", "B", "B", "B", "B", "B", "B", "N", "N", "N", "N", "N", "N", "N", "N", "B", "B", "B", "B", "B", "B", "B", "B", "N", "N", "N", "N", "N", "N", "N", "N", "B", "B", "B", "B", "B", "B", "B", "B", "N", "N", "N", "N", "N", "N", "N", "N", "B", "B", "B", "B", "B", "B", "B", "B", "N", "N", "N", "N", "N", "N", "N", "N", "B", "B", "B", "B", "B", "B", "B", "B", "N", "N", "N", "N", "N", "N", "N", "N", "B", "B", "B", "B", "B", "B", "B", "B", "N", "N", "N", "N", "N", "N", "N", "N", "B", "B", "B", "B", "B", "B", "B", "B", "N", "N", "N", "N", "N", "N", "N", "N", "B", "B", "B", "B", "B", "B", "B", "B", "N", "N", "N", "N", "Ag", "Ag", "Ag", "Ag", "Ag", "Ag", "Ag", "Ag", "Ag", "Ag", "Ag", "Ag", "Ag", "Ag", "Ag", "Ag", "Ag", "Ag", "Ag", "Ag", "Ag", "Ag", "Ag", "Ag", "Ag", "Ag", "Ag", "Ag"], "cartesian_positions_angstrom": [[-4.632, -2.119, -12.346], [-2.112, -0.617, -12.318], [-2.123, -3.628, -12.301], [-4.704, -7.948, -12.202], [-4.704, -5.061, -12.216], [-7.211, -9.415, -12.17], [-2.131, -6.47, -12.095], [-1.264, -2.08, -10.187], [-3.836, -3.703, -9.989], [-3.831, -0.849, -9.948], [-3.858, -9.416, -9.92], [-6.417, -7.91, -9.791], [-3.892, -6.422, -9.856], [-1.302, -5.016, -9.3], [-3.83, -2.577, -8.163], [-1.276, -2.557, -8.154], [-3.833, -7.815, -8.076], [-6.384, -9.93, -8.035], [-2.556, -2.575, -7.442], [-5.105, -2.575, -7.442], [-4.879, -7.705, -7.122], [-2.787, -7.702, -7.121], [-5.363, -10.181, -7.087], [-7.404, -10.182, -7.084], [-5.544, -5.125, -7.044], [-2.122, -5.122, -7.043], [-2.552, -1.236, -6.355], [-5.112, -1.237, -6.353], [-5.12, -6.432, -6.341], [-2.552, -3.854, -6.351], [-2.543, -6.427, -6.342], [-5.108, -3.857, -6.353], [-2.566, -8.933, -6.258], [-5.099, -8.934, -6.259], [-1.277, -1.269, -5.47], [-3.83, -3.846, -5.499], [-3.831, -1.297, -5.45], [-1.274, -3.804, -5.452], [-3.831, -6.369, -5.428], [-6.387, -6.416, -5.402], [-6.387, -8.928, -5.352], [-3.833, -8.955, -5.351], [-3.833, -2.56, -4.541], [-1.276, -2.548, -4.532], [-3.83, -5.113, -4.533], [-1.278, -5.116, -4.513], [-6.387, -10.225, -4.5], [-3.831, -7.652, -4.5], [-1.279, -0.006, -4.502], [-6.389, -7.664, -4.487], [-5.11, -10.229, -3.605], [-5.107, -7.66, -3.594], [-5.108, -5.107, -3.622], [-2.556, -10.23, -3.606], [-2.558, -7.659, -3.592], [-2.555, -5.107, -3.62], [-2.554, -2.554, -3.634], [-5.11, -2.554, -3.634], [-5.11, -8.942, -2.71], [-5.11, -6.387, -2.71], [-5.11, -3.832, -2.71], [-2.555, -8.942, -2.71], [-2.555, -6.387, -2.71], [-2.555, -3.832, -2.71], [-2.555, -1.278, -2.71], [-5.11, -1.278, -2.71], [-1.278, -1.278, -1.807], [-3.832, -8.942, -1.807], [-3.832, -6.387, -1.807], [-3.832, -1.278, -1.807], [-6.387, -8.942, -1.807], [-6.387, -6.387, -1.807], [-1.278, -3.832, -1.807], [-3.832, -3.832, -1.807], [-1.278, 0.0, -0.903], [-3.832, -7.665, -0.903], [-3.832, -5.11, -0.903], [-3.832, 0.0, -0.903], [-6.387, -7.665, -0.903], [-6.387, -5.11, -0.903], [-1.278, -2.555, -0.903], [-3.832, -2.555, -0.903], [-5.11, -2.555, 0.0], [0.0, 0.0, 0.0], [-2.555, -7.665, 0.0], [-2.555, -2.555, 0.0], [-2.555, 0.0, 0.0], [-5.11, -7.665, 0.0], [-5.11, -5.11, 0.0], [-2.555, -5.11, 0.0], [-5.11, -1.278, 0.903], [-2.555, -8.942, 0.903], [-2.555, -6.387, 0.903], [-2.555, -1.278, 0.903], [-5.11, -8.942, 0.903], [-5.11, -6.387, 0.903], [-5.11, -3.832, 0.903], [-2.555, -3.832, 0.903], [-3.832, -3.832, 1.807], [-3.832, -1.278, 1.807], [-6.387, -8.942, 1.807], [-1.278, -3.832, 1.807], [-1.278, -1.278, 1.807], [-3.832, -8.942, 1.807], [-3.832, -6.387, 1.807], [-6.387, -6.387, 1.807], [-3.832, -2.555, 2.71], [-3.832, 0.0, 2.71], [-6.387, -7.665, 2.71], [-1.278, -2.555, 2.71], [-1.278, 0.0, 2.71], [-3.832, -7.665, 2.71], [-3.832, -5.11, 2.71], [-6.387, -5.11, 2.71], [-2.554, -5.11, 3.61], [-2.556, -2.552, 3.612], [-2.555, 0.003, 3.604], [-5.111, -5.11, 3.612], [-5.108, -2.552, 3.614], [-0.0, -0.004, 3.605], [-2.555, -7.664, 3.605], [-5.11, -7.665, 3.606], [-2.557, -8.948, 4.496], [-5.109, -8.945, 4.502], [-2.552, -6.38, 4.502], [-5.112, -6.382, 4.506], [-5.109, -1.28, 4.519], [-2.555, -1.277, 4.511], [-5.105, -3.83, 4.525], [-2.556, -3.83, 4.521], [-3.832, -8.941, 5.391], [-6.389, -6.386, 5.406], [-6.39, -8.946, 5.398], [-3.83, -6.383, 5.404], [-3.829, -1.266, 5.417], [-1.279, -1.269, 5.418], [-1.276, -3.833, 5.43], [-3.829, -3.847, 5.437], [-3.835, -7.655, 6.271], [-6.387, -7.669, 6.279], [-3.834, -10.218, 6.307], [-6.39, -10.218, 6.321], [-6.386, -5.11, 6.326], [-3.828, -2.55, 6.334], [-3.829, -5.127, 6.347], [-1.272, -2.545, 6.347], [-5.097, -7.649, 7.17], [-2.572, -7.651, 7.169], [-5.095, -10.191, 7.212], [-2.576, -10.187, 7.212], [-2.576, -2.556, 7.236], [-5.076, -2.555, 7.24], [-2.524, -5.157, 7.251], [-5.133, -5.153, 7.25], [-5.086, -8.923, 8.052], [-2.588, -8.923, 8.057], [-2.53, -6.42, 8.14], [-5.14, -6.415, 8.14], [-2.544, -3.842, 8.175], [-2.57, -1.252, 8.172], [-5.102, -1.247, 8.168], [-5.098, -3.843, 8.178], [-6.39, -6.918, 8.862], [-3.844, -8.653, 8.878], [-1.284, -1.508, 8.953], [-1.261, -3.59, 8.985], [-3.812, -4.151, 8.975], [-3.836, -0.85, 8.983], [-6.393, -8.745, 8.982], [-3.835, -6.449, 9.192], [-6.384, -10.01, 9.875], [-3.843, -7.744, 9.923], [-1.28, -2.53, 9.914], [-3.823, -5.138, 9.929], [-2.668, -8.719, 11.723], [-5.26, -7.31, 11.685], [-2.442, -5.749, 11.697], [-5.142, -1.466, 11.804], [-2.616, 0.022, 11.78], [-5.075, -4.422, 11.764], [-2.609, -2.866, 11.819], [-6.815, -7.243, 14.029], [-6.849, -10.145, 14.063], [-4.273, -8.722, 14.066], [-4.258, -2.896, 14.083], [-1.669, -4.352, 14.08], [-1.714, -1.386, 14.092], [-4.242, -5.835, 14.074], [-3.388, -10.162, 16.419], [-5.96, -8.683, 16.407], [-3.408, -7.247, 16.405], [-0.839, -2.876, 16.408], [-3.399, -1.403, 16.394], [-5.969, -5.796, 16.44], [-3.4, -4.336, 16.405], [-5.063, -1.396, 18.714], [-5.075, -10.134, 18.721], [-2.548, -8.67, 18.75], [-5.097, -4.35, 18.772], [-2.529, -2.88, 18.742], [-5.095, -7.229, 18.818], [-2.574, -5.78, 18.805]]}}, {"contact_face": "(111)", "contact_strains_percent": [5.6, 1.6], "area_angstrom2": 39.2, "formula": "Ag29B54N54", "electron_barrier_eV": 1.57, "hole_barrier_eV": 4.21, "interface_energy_J_per_m2": 6.05, "rough_electron_barriers_at_the_semiconductors_upper_and_lower_faces_from_the_field_in_its_middle_eV": [1.64, 1.5], "k_mesh": [6, 4, 1], "largest_force_eV_per_angstrom": 0.226, "relaxation_settled": true, "thickest_mixed_layer_angstrom": 0.0, "contact_atoms": 29, "contact_atoms_over_3.6_angstrom_from_the_semiconductors": 20, "structure_from_the_learned_potential": {"lattice_angstrom": [[-5.11, 0.0, 0.0], [-2.555, -7.665, 0.0], [-1.077, 3.842, 31.633]], "species": ["Ag", "Ag", "Ag", "Ag", "Ag", "Ag", "Ag", "Ag", "Ag", "N", "N", "N", "B", "B", "B", "B", "B", "B", "N", "N", "N", "N", "N", "N", "B", "B", "B", "B", "B", "B", "N", "N", "N", "N", "N", "N", "B", "B", "B", "B", "B", "B", "N", "N", "N", "N", "N", "N", "B", "B", "B", "B", "B", "B", "N", "N", "N", "N", "N", "N", "B", "B", "B", "B", "B", "B", "N", "N", "N", "N", "N", "N", "B", "B", "B", "B", "B", "B", "N", "N", "N", "N", "N", "N", "B", "B", "B", "B", "B", "B", "N", "N", "N", "N", "N", "N", "B", "B", "B", "B", "B", "B", "N", "N", "N", "N", "N", "N", "B", "B", "B", "B", "B", "B", "N", "N", "N", "Ag", "Ag", "Ag", "Ag", "Ag", "Ag", "Ag", "Ag", "Ag", "Ag", "Ag", "Ag", "Ag", "Ag", "Ag", "Ag", "Ag", "Ag", "Ag", "Ag"], "cartesian_positions_angstrom": [[-2.036, -4.648, -12.375], [-4.588, -3.0, -12.375], [-7.216, -7.657, -12.335], [-2.077, -1.487, -12.328], [-4.633, -6.162, -12.326], [-1.26, -3.148, -10.195], [-3.815, -4.499, -10.19], [-3.835, -1.495, -10.053], [-6.395, -6.151, -10.051], [-6.389, -7.663, -8.143], [-1.28, -2.522, -8.108], [-3.836, -5.132, -8.101], [-5.388, -7.664, -7.133], [-7.395, -7.665, -7.137], [-4.835, -5.112, -7.12], [-2.279, -2.548, -7.125], [-2.837, -5.112, -7.119], [-5.39, -2.549, -7.125], [-5.115, -6.391, -6.34], [-2.556, -6.394, -6.338], [-2.563, -1.274, -6.339], [-2.556, -3.83, -6.34], [-5.114, -3.832, -6.339], [-5.106, -1.274, -6.34], [-6.389, -6.371, -5.381], [-3.835, -6.41, -5.381], [-3.834, -3.815, -5.386], [-3.833, -1.292, -5.381], [-6.389, -3.847, -5.381], [-1.279, -1.254, -5.383], [-6.39, -7.667, -4.515], [-3.833, -5.109, -4.52], [-1.276, -2.551, -4.519], [-6.389, -5.11, -4.514], [-3.831, -2.556, -4.516], [-3.834, -7.666, -4.508], [-5.113, -5.11, -3.592], [-5.107, -2.556, -3.592], [-2.554, -5.11, -3.591], [-2.554, -2.554, -3.594], [-2.554, 0.001, -3.589], [-0.004, 0.002, -3.588], [-5.11, -3.832, -2.71], [-5.11, -1.278, -2.71], [-2.555, -3.832, -2.71], [-2.555, -1.278, -2.71], [-5.11, -6.387, -2.71], [-2.555, -6.387, -2.71], [-3.832, -6.387, -1.807], [-3.832, -3.832, -1.807], [-6.387, -6.387, -1.807], [-1.278, -3.832, -1.807], [-1.278, -1.278, -1.807], [-3.832, -1.278, -1.807], [-3.832, -5.11, -0.903], [-3.832, -2.555, -0.903], [-6.387, -5.11, -0.903], [-1.278, -2.555, -0.903], [-1.278, 0.0, -0.903], [-3.832, 0.0, -0.903], [0.0, 0.0, 0.0], [-2.555, -5.11, 0.0], [-2.555, 0.0, 0.0], [-5.11, -5.11, 0.0], [-5.11, -2.555, 0.0], [-2.555, -2.555, 0.0], [-2.555, -6.387, 0.903], [-2.555, -3.832, 0.903], [-5.11, -6.387, 0.903], [-5.11, -3.832, 0.903], [-5.11, -1.278, 0.903], [-2.555, -1.278, 0.903], [-3.832, -1.278, 1.807], [-6.387, -6.387, 1.807], [-1.278, -1.278, 1.807], [-3.832, -6.387, 1.807], [-3.832, -3.832, 1.807], [-1.278, -3.832, 1.807], [-3.832, 0.0, 2.71], [-6.387, -5.11, 2.71], [-1.278, 0.0, 2.71], [-3.832, -5.11, 2.71], [-3.832, -2.555, 2.71], [-1.278, -2.555, 2.71], [-2.555, -2.559, 3.588], [-2.554, 0.002, 3.591], [-5.109, -2.554, 3.594], [0.001, -0.002, 3.592], [-2.555, -5.115, 3.591], [-5.109, -5.111, 3.592], [-5.116, -3.835, 4.508], [-2.554, -1.281, 4.508], [-2.557, -6.391, 4.518], [-5.111, -1.277, 4.52], [-2.56, -3.836, 4.517], [-5.114, -6.388, 4.521], [-6.374, -3.835, 5.376], [-1.294, -1.279, 5.378], [-3.858, -3.834, 5.379], [-3.814, -1.279, 5.381], [-3.818, -6.391, 5.385], [-6.405, -6.389, 5.383], [-6.39, -5.11, 6.336], [-1.285, -2.557, 6.336], [-3.839, -2.558, 6.342], [-3.839, -5.11, 6.34], [-3.833, -7.668, 6.343], [-3.834, -0.001, 6.343], [-5.118, -5.387, 7.126], [-5.122, -2.283, 7.13], [-5.107, -0.286, 7.131], [-2.56, -2.837, 7.127], [-5.108, -7.383, 7.13], [-2.559, -4.831, 7.123], [-5.114, -6.382, 8.127], [-2.548, -3.838, 8.124], [-5.114, -1.287, 8.129], [-3.812, -5.349, 10.073], [-3.808, -2.254, 10.076], [-6.379, -3.802, 10.084], [-6.355, -6.836, 10.091], [-1.242, -0.774, 10.093], [-3.04, -3.806, 12.335], [-3.001, -6.867, 12.325], [-3.001, -0.744, 12.328], [-5.574, -5.312, 12.351], [-5.574, -2.303, 12.352], [-4.762, -0.747, 14.632], [-4.761, -6.872, 14.632], [-2.216, -5.339, 14.654], [-4.767, -3.81, 14.672], [-2.216, -2.281, 14.655], [-3.967, -2.277, 16.972], [-1.384, -0.736, 16.954], [-6.494, -6.888, 16.953], [-3.966, -5.348, 16.971], [-1.412, -3.812, 16.976]]}, "structure_relaxed_in_r2scan": {"lattice_angstrom": [[-5.11, 0.0, 0.0], [-2.555, -7.665, 0.0], [-1.148, 3.843, 31.595]], "species": ["Ag", "Ag", "Ag", "Ag", "Ag", "Ag", "Ag", "Ag", "Ag", "N", "N", "N", "B", "B", "B", "B", "B", "B", "N", "N", "N", "N", "N", "N", "B", "B", "B", "B", "B", "B", "N", "N", "N", "N", "N", "N", "B", "B", "B", "B", "B", "B", "N", "N", "N", "N", "N", "N", "B", "B", "B", "B", "B", "B", "N", "N", "N", "N", "N", "N", "B", "B", "B", "B", "B", "B", "N", "N", "N", "N", "N", "N", "B", "B", "B", "B", "B", "B", "N", "N", "N", "N", "N", "N", "B", "B", "B", "B", "B", "B", "N", "N", "N", "N", "N", "N", "B", "B", "B", "B", "B", "B", "N", "N", "N", "N", "N", "N", "B", "B", "B", "B", "B", "B", "N", "N", "N", "Ag", "Ag", "Ag", "Ag", "Ag", "Ag", "Ag", "Ag", "Ag", "Ag", "Ag", "Ag", "Ag", "Ag", "Ag", "Ag", "Ag", "Ag", "Ag", "Ag"], "cartesian_positions_angstrom": [[-2.038, -4.653, -12.409], [-4.592, -3.003, -12.407], [-7.216, -7.661, -12.381], [-2.072, -1.464, -12.368], [-4.625, -6.186, -12.37], [-1.29, -3.127, -10.241], [-3.849, -4.535, -10.24], [-3.845, -1.485, -10.109], [-6.394, -6.174, -10.112], [-6.387, -7.668, -8.209], [-1.277, -2.548, -8.134], [-3.832, -5.12, -8.132], [-5.396, -7.668, -7.184], [-7.378, -7.667, -7.182], [-4.828, -5.112, -7.154], [-2.274, -2.556, -7.155], [-2.835, -5.111, -7.154], [-5.391, -2.557, -7.155], [-5.118, -6.392, -6.34], [-2.547, -6.392, -6.339], [-2.564, -1.277, -6.34], [-2.552, -3.833, -6.326], [-5.11, -3.834, -6.327], [-5.102, -1.277, -6.34], [-6.388, -6.374, -5.417], [-3.833, -6.41, -5.423], [-3.831, -3.816, -5.414], [-3.833, -1.296, -5.418], [-6.386, -3.85, -5.411], [-1.278, -1.254, -5.424], [-6.388, -7.668, -4.521], [-3.832, -5.113, -4.522], [-1.278, -2.55, -4.523], [-6.387, -5.112, -4.509], [-3.832, -2.557, -4.508], [-3.833, -7.665, -4.511], [-5.107, -5.111, -3.61], [-5.114, -2.554, -3.61], [-2.558, -5.111, -3.61], [-2.551, -2.554, -3.61], [-2.56, 0.0, -3.61], [0.004, 0.0, -3.61], [-5.11, -3.832, -2.71], [-5.11, -1.278, -2.71], [-2.555, -3.832, -2.71], [-2.555, -1.278, -2.71], [-5.11, -6.387, -2.71], [-2.555, -6.387, -2.71], [-3.832, -6.387, -1.807], [-3.832, -3.832, -1.807], [-6.387, -6.387, -1.807], [-1.278, -3.832, -1.807], [-1.278, -1.278, -1.807], [-3.832, -1.278, -1.807], [-3.832, -5.11, -0.903], [-3.832, -2.555, -0.903], [-6.387, -5.11, -0.903], [-1.278, -2.555, -0.903], [-1.278, 0.0, -0.903], [-3.832, 0.0, -0.903], [0.0, 0.0, 0.0], [-2.555, -5.11, 0.0], [-2.555, 0.0, 0.0], [-5.11, -5.11, 0.0], [-5.11, -2.555, 0.0], [-2.555, -2.555, 0.0], [-2.555, -6.387, 0.903], [-2.555, -3.832, 0.903], [-5.11, -6.387, 0.903], [-5.11, -3.832, 0.903], [-5.11, -1.278, 0.903], [-2.555, -1.278, 0.903], [-3.832, -1.278, 1.807], [-6.387, -6.387, 1.807], [-1.278, -1.278, 1.807], [-3.832, -6.387, 1.807], [-3.832, -3.832, 1.807], [-1.278, -3.832, 1.807], [-3.832, 0.0, 2.71], [-6.387, -5.11, 2.71], [-1.278, 0.0, 2.71], [-3.832, -5.11, 2.71], [-3.832, -2.555, 2.71], [-1.278, -2.555, 2.71], [-2.555, -2.554, 3.61], [-2.555, 0.005, 3.612], [-5.11, -2.549, 3.613], [0.0, -0.007, 3.611], [-2.555, -5.112, 3.611], [-5.11, -5.113, 3.612], [-5.114, -3.832, 4.51], [-2.554, -1.275, 4.51], [-2.553, -6.393, 4.507], [-5.11, -1.276, 4.527], [-2.558, -3.832, 4.513], [-5.11, -6.387, 4.524], [-6.377, -3.831, 5.414], [-1.297, -1.276, 5.422], [-3.854, -3.833, 5.415], [-3.81, -1.28, 5.422], [-3.809, -6.388, 5.418], [-6.405, -6.391, 5.419], [-6.392, -5.112, 6.326], [-1.284, -2.555, 6.332], [-3.84, -2.56, 6.334], [-3.838, -5.11, 6.33], [-3.818, -7.661, 6.338], [-3.82, -0.003, 6.338], [-5.122, -5.369, 7.165], [-5.124, -2.294, 7.169], [-5.091, -0.276, 7.169], [-2.56, -2.827, 7.165], [-5.092, -7.388, 7.172], [-2.556, -4.843, 7.156], [-5.112, -6.373, 8.163], [-2.545, -3.841, 8.152], [-5.114, -1.284, 8.162], [-3.84, -5.348, 10.074], [-3.835, -2.262, 10.077], [-6.397, -3.807, 10.101], [-6.371, -6.849, 10.089], [-1.271, -0.772, 10.084], [-3.052, -3.81, 12.34], [-2.989, -6.88, 12.322], [-2.991, -0.746, 12.326], [-5.579, -5.321, 12.354], [-5.581, -2.313, 12.354], [-4.767, -0.755, 14.614], [-4.77, -6.869, 14.616], [-2.235, -5.339, 14.643], [-4.794, -3.812, 14.648], [-2.229, -2.292, 14.641], [-4.008, -2.284, 16.916], [-1.421, -0.747, 16.906], [-6.531, -6.887, 16.909], [-4.01, -5.344, 16.922], [-1.449, -3.822, 16.928]]}}, {"contact_face": "(100)", "contact_strains_percent": [-1.6, -1.6], "area_angstrom2": 32.6, "formula": "Ag28B45N44", "electron_barrier_eV": 2.62, "hole_barrier_eV": 3.16, "interface_energy_J_per_m2": 5.56, "rough_electron_barriers_at_the_semiconductors_upper_and_lower_faces_from_the_field_in_its_middle_eV": [2.69, 2.55], "k_mesh": [6, 6, 1], "largest_force_eV_per_angstrom": 0.285, "relaxation_settled": true, "thickest_mixed_layer_angstrom": 0.0, "contact_atoms": 28, "contact_atoms_over_3.6_angstrom_from_the_semiconductors": 20, "structure_from_the_learned_potential": {"lattice_angstrom": [[2.555, 5.11, 0.0], [-5.11, 2.555, 0.0], [0.025, -1.27, 32.312]], "species": ["Ag", "Ag", "Ag", "Ag", "Ag", "Ag", "Ag", "Ag", "N", "N", "B", "B", "B", "B", "B", "N", "N", "N", "N", "N", "B", "B", "B", "B", "B", "N", "N", "N", "N", "N", "B", "B", "B", "B", "B", "N", "N", "N", "N", "N", "B", "B", "B", "B", "B", "N", "N", "N", "N", "N", "B", "B", "B", "B", "B", "N", "N", "N", "N", "N", "B", "B", "B", "B", "B", "N", "N", "N", "N", "N", "B", "B", "B", "B", "B", "N", "N", "N", "N", "N", "B", "B", "B", "B", "B", "N", "N", "N", "N", "N", "B", "B", "B", "B", "B", "N", "N", "Ag", "Ag", "Ag", "Ag", "Ag", "Ag", "Ag", "Ag", "Ag", "Ag", "Ag", "Ag", "Ag", "Ag", "Ag", "Ag", "Ag", "Ag", "Ag", "Ag"], "cartesian_positions_angstrom": [[-1.296, 2.549, -12.05], [-2.571, 6.396, -11.971], [-0.02, 5.106, -11.869], [-3.841, 3.838, -11.799], [-0.693, 1.158, -9.798], [-1.877, 3.934, -9.788], [-1.018, 6.898, -9.661], [1.003, 3.305, -9.654], [1.288, 4.999, -8.106], [-1.293, 5.215, -8.109], [-0.004, 5.104, -7.359], [2.267, 5.067, -7.115], [-2.269, 5.145, -7.112], [-2.126, 2.563, -7.011], [-0.425, 2.538, -7.014], [0.02, 1.243, -6.372], [-2.572, 3.854, -6.369], [0.005, 3.803, -6.323], [-2.56, 1.3, -6.323], [-2.56, 6.384, -6.312], [-3.83, 3.83, -5.433], [-1.259, 6.413, -5.403], [1.257, 3.802, -5.395], [-1.309, 1.264, -5.372], [-1.243, 3.844, -5.367], [1.273, 2.539, -4.522], [-3.832, 2.562, -4.525], [-1.276, 5.12, -4.515], [1.269, 5.1, -4.517], [-1.275, 2.551, -4.502], [-0.002, 5.11, -3.59], [-2.559, 2.558, -3.593], [-2.558, 5.11, -3.596], [0.0, 0.001, -3.6], [0.005, 2.554, -3.589], [0.0, 6.387, -2.71], [-2.555, 3.832, -2.71], [-2.555, 6.387, -2.71], [0.0, 1.278, -2.71], [0.0, 3.832, -2.71], [1.278, 3.832, -1.807], [-1.278, 1.278, -1.807], [-1.278, 3.832, -1.807], [-1.278, 6.387, -1.807], [-3.832, 3.832, -1.807], [1.278, 5.11, -0.903], [-1.278, 2.555, -0.903], [-1.278, 5.11, -0.903], [-3.832, 2.555, -0.903], [-3.832, 5.11, -0.903], [-2.555, 5.11, 0.0], [0.0, 0.0, 0.0], [0.0, 2.555, 0.0], [0.0, 5.11, 0.0], [-2.555, 2.555, 0.0], [-2.555, 6.387, 0.903], [0.0, 1.278, 0.903], [0.0, 3.832, 0.903], [0.0, 6.387, 0.903], [-2.555, 3.832, 0.903], [-1.278, 3.832, 1.807], [-1.278, 6.387, 1.807], [-3.832, 3.832, 1.807], [1.278, 3.832, 1.807], [-1.278, 1.278, 1.807], [-1.278, 5.11, 2.71], [-3.832, 2.555, 2.71], [-3.832, 5.11, 2.71], [1.278, 5.11, 2.71], [-1.278, 2.555, 2.71], [-0.001, 2.548, 3.589], [0.003, 5.11, 3.593], [-2.554, 2.55, 3.598], [-2.555, 5.108, 3.591], [0.001, -0.004, 3.598], [-0.0, 3.826, 4.5], [-2.566, 3.834, 4.511], [-2.538, 6.378, 4.517], [-2.543, 1.273, 4.524], [-0.011, 1.276, 4.518], [1.293, 3.793, 5.365], [-1.291, 3.855, 5.369], [-1.246, 6.361, 5.402], [-3.86, 3.846, 5.395], [-1.274, 1.273, 5.433], [1.251, 2.545, 6.316], [-3.827, 2.551, 6.311], [-1.255, 5.108, 6.323], [-1.305, 2.528, 6.37], [1.302, 5.12, 6.365], [-0.011, 2.972, 7.009], [0.012, 4.67, 7.005], [-2.591, 2.835, 7.115], [-2.516, 7.364, 7.106], [-2.562, 5.103, 7.354], [-2.667, 3.816, 8.107], [-2.455, 6.387, 8.108], [0.75, 1.552, 9.65], [-0.767, 6.117, 9.663], [1.384, 4.425, 9.792], [-1.404, 3.245, 9.807], [-1.271, 1.28, 11.801], [-2.555, 5.123, 11.87], [-3.823, 2.565, 11.968], [-0.001, 3.842, 12.053], [-0.63, 5.767, 14.054], [1.923, 4.487, 14.045], [-1.912, 3.195, 14.047], [0.641, 1.914, 14.053], [0.008, 3.841, 16.151], [-2.548, 5.118, 16.153], [-1.271, 1.287, 16.167], [-3.826, 2.564, 16.152], [0.656, 1.922, 18.259], [-1.914, 3.206, 18.267], [1.93, 4.476, 18.264], [-0.64, 5.76, 18.258]]}, "structure_relaxed_in_r2scan": {"lattice_angstrom": [[2.555, 5.11, 0.0], [-5.11, 2.555, 0.0], [-0.027, -1.227, 31.813]], "species": ["Ag", "Ag", "Ag", "Ag", "Ag", "Ag", "Ag", "Ag", "N", "N", "B", "B", "B", "B", "B", "N", "N", "N", "N", "N", "B", "B", "B", "B", "B", "N", "N", "N", "N", "N", "B", "B", "B", "B", "B", "N", "N", "N", "N", "N", "B", "B", "B", "B", "B", "N", "N", "N", "N", "N", "B", "B", "B", "B", "B", "N", "N", "N", "N", "N", "B", "B", "B", "B", "B", "N", "N", "N", "N", "N", "B", "B", "B", "B", "B", "N", "N", "N", "N", "N", "B", "B", "B", "B", "B", "N", "N", "N", "N", "N", "B", "B", "B", "B", "B", "N", "N", "Ag", "Ag", "Ag", "Ag", "Ag", "Ag", "Ag", "Ag", "Ag", "Ag", "Ag", "Ag", "Ag", "Ag", "Ag", "Ag", "Ag", "Ag", "Ag", "Ag"], "cartesian_positions_angstrom": [[-1.282, 2.542, -11.906], [-2.565, 6.372, -11.737], [-0.007, 5.096, -11.754], [-3.835, 3.82, -11.762], [-0.653, 0.97, -9.828], [-1.903, 4.115, -9.819], [-0.839, 7.004, -9.456], [0.833, 3.187, -9.424], [1.284, 4.972, -8.084], [-1.28, 5.241, -8.085], [0.002, 5.108, -7.336], [2.287, 5.062, -7.123], [-2.283, 5.15, -7.124], [-2.124, 2.555, -7.096], [-0.424, 2.55, -7.095], [0.007, 1.245, -6.365], [-2.562, 3.856, -6.369], [-0.017, 3.816, -6.31], [-2.544, 1.296, -6.313], [-2.554, 6.384, -6.301], [-3.83, 3.83, -5.468], [-1.25, 6.413, -5.416], [1.249, 3.801, -5.418], [-1.302, 1.251, -5.399], [-1.258, 3.85, -5.398], [1.276, 2.537, -4.522], [-3.831, 2.567, -4.523], [-1.277, 5.12, -4.508], [1.271, 5.093, -4.506], [-1.278, 2.55, -4.506], [-0.004, 5.11, -3.605], [-2.555, 2.56, -3.611], [-2.556, 5.11, -3.613], [-0.001, -0.0, -3.616], [-0.0, 2.55, -3.611], [0.0, 6.387, -2.71], [-2.555, 3.832, -2.71], [-2.555, 6.387, -2.71], [0.0, 1.278, -2.71], [0.0, 3.832, -2.71], [1.278, 3.832, -1.807], [-1.278, 1.278, -1.807], [-1.278, 3.832, -1.807], [-1.278, 6.387, -1.807], [-3.832, 3.832, -1.807], [1.278, 5.11, -0.903], [-1.278, 2.555, -0.903], [-1.278, 5.11, -0.903], [-3.832, 2.555, -0.903], [-3.832, 5.11, -0.903], [-2.555, 5.11, 0.0], [0.0, 0.0, 0.0], [0.0, 2.555, 0.0], [0.0, 5.11, 0.0], [-2.555, 2.555, 0.0], [-2.555, 6.387, 0.903], [0.0, 1.278, 0.903], [0.0, 3.832, 0.903], [0.0, 6.387, 0.903], [-2.555, 3.832, 0.903], [-1.278, 3.832, 1.807], [-1.278, 6.387, 1.807], [-3.832, 3.832, 1.807], [1.278, 3.832, 1.807], [-1.278, 1.278, 1.807], [-1.278, 5.11, 2.71], [-3.832, 2.555, 2.71], [-3.832, 5.11, 2.71], [1.278, 5.11, 2.71], [-1.278, 2.555, 2.71], [-0.005, 2.547, 3.615], [0.005, 5.106, 3.61], [-2.555, 2.552, 3.617], [-2.555, 5.103, 3.607], [0.0, 0.0, 3.617], [-0.007, 3.828, 4.504], [-2.573, 3.832, 4.51], [-2.542, 6.38, 4.503], [-2.541, 1.269, 4.52], [-0.021, 1.274, 4.53], [1.296, 3.808, 5.39], [-1.302, 3.843, 5.4], [-1.25, 6.359, 5.414], [-3.865, 3.865, 5.422], [-1.286, 1.277, 5.474], [1.262, 2.58, 6.305], [-3.836, 2.552, 6.299], [-1.267, 5.093, 6.31], [-1.307, 2.551, 6.368], [1.291, 5.11, 6.371], [-0.001, 2.953, 7.149], [-0.009, 4.672, 7.082], [-2.601, 2.822, 7.116], [-2.518, 7.408, 7.133], [-2.562, 5.11, 7.328], [-2.691, 3.825, 8.077], [-2.425, 6.391, 8.084], [0.512, 1.729, 9.241], [-0.658, 5.964, 9.433], [1.528, 4.428, 9.811], [-1.625, 3.258, 9.853], [-1.319, 1.294, 11.733], [-2.59, 5.147, 11.776], [-3.876, 2.602, 11.693], [-0.036, 3.862, 11.926], [-0.682, 5.807, 13.856], [1.902, 4.512, 13.854], [-1.973, 3.216, 13.849], [0.608, 1.925, 13.853], [-0.034, 3.866, 15.898], [-2.589, 5.143, 15.896], [-1.312, 1.311, 15.914], [-3.867, 2.59, 15.916], [0.621, 1.96, 17.956], [-1.954, 3.245, 17.951], [1.888, 4.489, 17.953], [-0.688, 5.777, 17.956]]}}, {"contact_face": "(111)", "contact_strains_percent": [6.5, -2.0], "area_angstrom2": 45.7, "formula": "Ag36B70N70", "electron_barrier_eV": 2.05, "hole_barrier_eV": 3.74, "interface_energy_J_per_m2": 5.62, "rough_electron_barriers_at_the_semiconductors_upper_and_lower_faces_from_the_field_in_its_middle_eV": [2.54, 1.55], "k_mesh": [6, 4, 1], "largest_force_eV_per_angstrom": 0.184, "relaxation_settled": true, "thickest_mixed_layer_angstrom": 0.0, "contact_atoms": 36, "contact_atoms_over_3.6_angstrom_from_the_semiconductors": 24, "structure_from_the_learned_potential": {"lattice_angstrom": [[2.555, 5.11, 0.0], [-7.665, 2.555, 0.0], [-3.231, 2.334, 33.223]], "species": ["Ag", "Ag", "Ag", "Ag", "Ag", "Ag", "Ag", "Ag", "Ag", "Ag", "Ag", "Ag", "N", "N", "N", "N", "B", "B", "B", "B", "B", "B", "B", "N", "N", "N", "N", "N", "N", "N", "B", "B", "B", "B", "B", "B", "B", "N", "N", "N", "N", "N", "N", "N", "B", "B", "B", "B", "B", "B", "B", "N", "N", "N", "N", "N", "N", "N", "B", "B", "B", "B", "B", "B", "B", "N", "N", "N", "N", "N", "N", "N", "B", "B", "B", "B", "B", "B", "B", "N", "N", "N", "N", "N", "N", "N", "B", "B", "B", "B", "B", "B", "B", "N", "N", "N", "N", "N", "N", "N", "B", "B", "B", "B", "B", "B", "B", "N", "N", "N", "N", "N", "N", "N", "B", "B", "B", "B", "B", "B", "B", "N", "N", "N", "N", "N", "N", "N", "B", "B", "B", "B", "B", "B", "B", "N", "N", "N", "N", "N", "N", "N", "B", "B", "B", "B", "B", "B", "B", "N", "N", "N", "Ag", "Ag", "Ag", "Ag", "Ag", "Ag", "Ag", "Ag", "Ag", "Ag", "Ag", "Ag", "Ag", "Ag", "Ag", "Ag", "Ag", "Ag", "Ag", "Ag", "Ag", "Ag", "Ag", "Ag"], "cartesian_positions_angstrom": [[0.914, 2.121, -12.308], [-2.102, 2.155, -12.314], [2.168, 4.711, -12.306], [-5.087, 2.139, -12.293], [-0.773, 4.683, -12.273], [-3.763, 4.636, -12.199], [-0.705, 1.263, -10.047], [0.716, 3.835, -10.033], [-3.638, 1.345, -10.03], [-4.02, 6.309, -10.017], [-5.37, 3.815, -9.919], [-2.287, 3.825, -9.913], [1.277, 2.68, -8.15], [-1.305, 2.413, -8.154], [-1.281, 5.253, -8.091], [-6.411, 2.404, -8.089], [-0.013, 2.547, -7.409], [-5.432, 5.138, -7.156], [-2.263, 2.515, -7.161], [-5.4, 2.518, -7.112], [-2.286, 5.124, -7.109], [-0.276, 5.135, -7.099], [-7.412, 2.516, -7.094], [-5.106, 3.827, -6.402], [-2.586, 3.814, -6.395], [-0.008, 1.239, -6.338], [-0.008, 3.858, -6.335], [-2.552, 1.288, -6.315], [-5.129, 6.362, -6.312], [-2.562, 6.378, -6.299], [-3.845, 3.829, -5.442], [-1.261, 1.259, -5.401], [1.243, 3.844, -5.398], [-1.26, 3.827, -5.385], [-6.423, 3.828, -5.383], [-3.85, 6.358, -5.365], [-3.827, 1.301, -5.366], [-3.836, 2.567, -4.52], [-1.274, 2.55, -4.518], [-3.843, 5.091, -4.516], [1.264, 2.55, -4.519], [-6.389, 2.547, -4.505], [1.274, 5.105, -4.505], [-1.281, 5.11, -4.505], [2.548, 5.112, -3.592], [-0.006, 2.556, -3.594], [-5.112, 2.564, -3.594], [-5.122, 5.103, -3.596], [0.002, 5.112, -3.59], [-2.556, 2.559, -3.601], [-2.559, 5.103, -3.596], [0.0, 1.278, -2.71], [0.0, 3.832, -2.71], [-5.11, 3.832, -2.71], [-5.11, 6.387, -2.71], [-2.555, 1.278, -2.71], [-2.555, 3.832, -2.71], [-2.555, 6.387, -2.71], [-3.832, 6.387, -1.807], [-6.387, 3.832, -1.807], [-1.278, 6.387, -1.807], [-3.832, 3.832, -1.807], [1.278, 3.832, -1.807], [-1.278, 1.278, -1.807], [-1.278, 3.832, -1.807], [-6.387, 2.555, -0.903], [-6.387, 5.11, -0.903], [-3.832, 2.555, -0.903], [-3.832, 5.11, -0.903], [1.278, 5.11, -0.903], [-1.278, 2.555, -0.903], [-1.278, 5.11, -0.903], [-2.555, 5.11, 0.0], [-5.11, 2.555, 0.0], [0.0, 5.11, 0.0], [-2.555, 2.555, 0.0], [-5.11, 5.11, 0.0], [0.0, 0.0, 0.0], [0.0, 2.555, 0.0], [-2.555, 6.387, 0.903], [-5.11, 3.832, 0.903], [-2.555, 1.278, 0.903], [-2.555, 3.832, 0.903], [-5.11, 6.387, 0.903], [0.0, 1.278, 0.903], [0.0, 3.832, 0.903], [-1.278, 3.832, 1.807], [-1.278, 6.387, 1.807], [1.278, 3.832, 1.807], [-1.278, 1.278, 1.807], [-3.832, 3.832, 1.807], [-3.832, 6.387, 1.807], [-6.387, 3.832, 1.807], [-1.278, 5.11, 2.71], [-3.832, 2.555, 2.71], [1.278, 5.11, 2.71], [-1.278, 2.555, 2.71], [-3.832, 5.11, 2.71], [-6.387, 2.555, 2.71], [-6.387, 5.11, 2.71], [0.001, 2.555, 3.6], [0.003, 5.108, 3.603], [-5.111, 5.111, 3.601], [0.001, -0.002, 3.603], [-2.553, 2.557, 3.603], [-2.554, 5.112, 3.602], [-5.112, 2.557, 3.6], [-2.555, 6.392, 4.509], [-0.0, 1.28, 4.507], [-5.114, 3.834, 4.511], [-2.56, 3.833, 4.512], [0.002, 3.827, 4.512], [-5.12, 6.384, 4.513], [-2.552, 1.279, 4.509], [-3.83, 1.288, 5.387], [-3.839, 6.386, 5.387], [-1.271, 1.286, 5.393], [-3.836, 3.834, 5.401], [-6.391, 3.848, 5.396], [-1.278, 3.834, 5.394], [1.274, 3.826, 5.406], [-6.388, 2.568, 6.301], [-1.285, 5.122, 6.301], [1.276, 5.106, 6.311], [-3.849, 5.116, 6.315], [-3.826, 2.553, 6.317], [-1.269, 2.56, 6.315], [-6.395, 5.108, 6.337], [-7.66, 2.541, 7.158], [-0.018, 5.13, 7.177], [-5.103, 2.533, 7.171], [-2.576, 5.135, 7.18], [-2.528, 2.53, 7.197], [-5.118, 5.105, 7.223], [-0.008, 2.559, 7.235], [-2.554, 3.844, 8.093], [-2.534, 1.27, 8.119], [-2.57, 6.392, 8.108], [-5.129, 6.36, 8.146], [0.006, 1.296, 8.163], [-0.032, 3.818, 8.173], [-5.093, 3.852, 8.176], [-1.282, 0.832, 8.811], [1.255, 4.234, 8.903], [-3.841, 6.65, 8.877], [-1.323, 4.127, 8.924], [-3.778, 3.542, 8.918], [-6.376, 3.569, 8.943], [-3.832, 1.284, 9.162], [-6.413, 2.517, 9.891], [-1.442, 5.115, 9.906], [-3.641, 2.57, 9.907], [-1.813, 2.561, 11.391], [1.217, 2.78, 11.355], [2.379, 5.311, 11.597], [-3.389, 5.305, 11.598], [-4.846, 2.849, 11.755], [-0.399, 5.064, 11.809], [-0.367, 1.993, 13.782], [-3.32, 1.861, 13.927], [-5.053, 4.547, 13.897], [-3.719, 7.041, 13.951], [-2.085, 4.409, 13.96], [1.031, 4.478, 14.006], [-0.559, 3.628, 16.247], [-1.838, 1.092, 16.274], [-2.262, 6.144, 16.288], [-5.222, 6.179, 16.3], [-3.595, 3.608, 16.256], [-6.58, 3.667, 16.216], [-0.771, 5.312, 18.628], [-2.094, 2.777, 18.583], [-5.098, 2.773, 18.57], [2.172, 5.32, 18.63], [-3.783, 5.31, 18.612], [0.878, 2.778, 18.6]]}, "structure_relaxed_in_r2scan": {"lattice_angstrom": [[2.555, 5.11, 0.0], [-7.665, 2.555, 0.0], [-3.094, 2.238, 33.078]], "species": ["Ag", "Ag", "Ag", "Ag", "Ag", "Ag", "Ag", "Ag", "Ag", "Ag", "Ag", "Ag", "N", "N", "N", "N", "B", "B", "B", "B", "B", "B", "B", "N", "N", "N", "N", "N", "N", "N", "B", "B", "B", "B", "B", "B", "B", "N", "N", "N", "N", "N", "N", "N", "B", "B", "B", "B", "B", "B", "B", "N", "N", "N", "N", "N", "N", "N", "B", "B", "B", "B", "B", "B", "B", "N", "N", "N", "N", "N", "N", "N", "B", "B", "B", "B", "B", "B", "B", "N", "N", "N", "N", "N", "N", "N", "B", "B", "B", "B", "B", "B", "B", "N", "N", "N", "N", "N", "N", "N", "B", "B", "B", "B", "B", "B", "B", "N", "N", "N", "N", "N", "N", "N", "B", "B", "B", "B", "B", "B", "B", "N", "N", "N", "N", "N", "N", "N", "B", "B", "B", "B", "B", "B", "B", "N", "N", "N", "N", "N", "N", "N", "B", "B", "B", "B", "B", "B", "B", "N", "N", "N", "Ag", "Ag", "Ag", "Ag", "Ag", "Ag", "Ag", "Ag", "Ag", "Ag", "Ag", "Ag", "Ag", "Ag", "Ag", "Ag", "Ag", "Ag", "Ag", "Ag", "Ag", "Ag", "Ag", "Ag"], "cartesian_positions_angstrom": [[0.874, 2.169, -12.356], [-2.148, 2.18, -12.37], [2.168, 4.732, -12.354], [-5.105, 2.204, -12.33], [-0.791, 4.688, -12.324], [-3.783, 4.72, -12.27], [-0.714, 1.307, -10.125], [0.724, 3.842, -10.086], [-3.666, 1.319, -10.1], [-4.009, 6.369, -10.06], [-5.328, 3.859, -10.008], [-2.343, 3.824, -9.994], [1.292, 2.701, -8.141], [-1.292, 2.417, -8.148], [-1.264, 5.279, -8.086], [-6.399, 2.407, -8.081], [-0.001, 2.556, -7.449], [-5.411, 5.158, -7.169], [-2.251, 2.518, -7.174], [-5.387, 2.536, -7.14], [-2.279, 5.142, -7.146], [-0.267, 5.14, -7.114], [-7.4, 2.537, -7.113], [-5.101, 3.843, -6.377], [-2.56, 3.833, -6.381], [0.01, 1.248, -6.322], [-0.014, 3.869, -6.328], [-2.546, 1.299, -6.309], [-5.126, 6.382, -6.305], [-2.553, 6.394, -6.304], [-3.83, 3.834, -5.459], [-1.249, 1.263, -5.42], [1.241, 3.854, -5.419], [-1.256, 3.835, -5.409], [-6.41, 3.837, -5.407], [-3.838, 6.363, -5.394], [-3.826, 1.305, -5.39], [-3.83, 2.571, -4.52], [-1.27, 2.557, -4.521], [-3.833, 5.099, -4.522], [1.272, 2.56, -4.52], [-6.386, 2.548, -4.509], [1.277, 5.114, -4.505], [-1.282, 5.12, -4.507], [2.554, 5.109, -3.605], [0.0, 2.555, -3.611], [-5.112, 2.558, -3.609], [-5.114, 5.106, -3.613], [-0.0, 5.111, -3.605], [-2.548, 2.559, -3.614], [-2.555, 5.106, -3.607], [0.0, 1.278, -2.71], [0.0, 3.832, -2.71], [-5.11, 3.832, -2.71], [-5.11, 6.387, -2.71], [-2.555, 1.278, -2.71], [-2.555, 3.832, -2.71], [-2.555, 6.387, -2.71], [-3.832, 6.387, -1.807], [-6.387, 3.832, -1.807], [-1.278, 6.387, -1.807], [-3.832, 3.832, -1.807], [1.278, 3.832, -1.807], [-1.278, 1.278, -1.807], [-1.278, 3.832, -1.807], [-6.387, 2.555, -0.903], [-6.387, 5.11, -0.903], [-3.832, 2.555, -0.903], [-3.832, 5.11, -0.903], [1.278, 5.11, -0.903], [-1.278, 2.555, -0.903], [-1.278, 5.11, -0.903], [-2.555, 5.11, 0.0], [-5.11, 2.555, 0.0], [0.0, 5.11, 0.0], [-2.555, 2.555, 0.0], [-5.11, 5.11, 0.0], [0.0, 0.0, 0.0], [0.0, 2.555, 0.0], [-2.555, 6.387, 0.903], [-5.11, 3.832, 0.903], [-2.555, 1.278, 0.903], [-2.555, 3.832, 0.903], [-5.11, 6.387, 0.903], [0.0, 1.278, 0.903], [0.0, 3.832, 0.903], [-1.278, 3.832, 1.807], [-1.278, 6.387, 1.807], [1.278, 3.832, 1.807], [-1.278, 1.278, 1.807], [-3.832, 3.832, 1.807], [-3.832, 6.387, 1.807], [-6.387, 3.832, 1.807], [-1.278, 5.11, 2.71], [-3.832, 2.555, 2.71], [1.278, 5.11, 2.71], [-1.278, 2.555, 2.71], [-3.832, 5.11, 2.71], [-6.387, 2.555, 2.71], [-6.387, 5.11, 2.71], [-0.0, 2.553, 3.617], [0.001, 5.109, 3.616], [-5.11, 5.108, 3.615], [-0.0, -0.004, 3.617], [-2.554, 2.555, 3.614], [-2.555, 5.106, 3.614], [-5.112, 2.556, 3.616], [-2.56, 6.386, 4.508], [-0.006, 1.276, 4.513], [-5.108, 3.836, 4.518], [-2.554, 3.829, 4.516], [0.001, 3.829, 4.515], [-5.113, 6.382, 4.516], [-2.557, 1.278, 4.511], [-3.836, 1.276, 5.41], [-3.837, 6.388, 5.415], [-1.278, 1.274, 5.421], [-3.83, 3.829, 5.423], [-6.392, 3.837, 5.42], [-1.276, 3.824, 5.422], [1.275, 3.824, 5.431], [-6.385, 2.566, 6.312], [-1.284, 5.112, 6.301], [1.281, 5.101, 6.318], [-3.838, 5.112, 6.315], [-3.826, 2.546, 6.32], [-1.273, 2.546, 6.329], [-6.39, 5.102, 6.342], [-7.654, 2.554, 7.21], [-0.022, 5.106, 7.21], [-5.1, 2.55, 7.208], [-2.569, 5.137, 7.202], [-2.53, 2.517, 7.229], [-5.108, 5.111, 7.249], [-0.01, 2.557, 7.274], [-2.551, 3.842, 8.093], [-2.535, 1.24, 8.121], [-2.57, 6.4, 8.108], [-5.108, 6.375, 8.134], [0.002, 1.289, 8.167], [-0.031, 3.831, 8.165], [-5.08, 3.85, 8.165], [-1.28, 0.82, 8.903], [1.269, 4.161, 9.015], [-3.832, 6.662, 8.894], [-1.322, 4.103, 8.941], [-3.772, 3.558, 8.922], [-6.372, 3.686, 9.04], [-3.83, 1.271, 9.162], [-6.401, 2.527, 9.883], [-1.452, 5.104, 9.91], [-3.629, 2.57, 9.885], [-1.75, 2.318, 11.165], [1.265, 2.725, 10.906], [2.469, 5.223, 11.618], [-3.316, 5.301, 11.517], [-4.796, 2.877, 11.711], [-0.357, 4.867, 11.775], [-0.294, 2.042, 13.625], [-3.239, 1.795, 13.797], [-5.012, 4.569, 13.803], [-3.597, 7.015, 13.907], [-2.083, 4.37, 13.868], [1.139, 4.481, 13.95], [-0.474, 3.598, 16.093], [-1.752, 1.074, 16.139], [-2.17, 6.084, 16.179], [-5.114, 6.151, 16.195], [-3.536, 3.549, 16.118], [-6.51, 3.659, 16.096], [-0.686, 5.264, 18.448], [-2.021, 2.739, 18.41], [-5.023, 2.716, 18.409], [2.255, 5.297, 18.476], [-3.702, 5.239, 18.444], [0.944, 2.76, 18.438]]}}], "notes_on_the_results": {"notes": ["the search could add or remove atoms at the chemical potentials given, as if from a reservoir, and the interface energy includes what that gained; had the two crystals been their only source, with pure elements left over, the same cells would give 5.81 J/m², or less if those elements reacted in turn"]}, "run_times": ["structure search with the learned potential PET-MAD, 4 runs (117 to 202 atoms): 869 to 1,077 s each on 16 vCPUs (AMD EPYC).", "r²SCAN relaxation in our DFT code, 4 runs (117 to 202 atoms): 207 to 460 s each on 16 vCPUs (AMD EPYC).", "r²SCAN single point in our DFT code (202 atoms): 868 s on 16 vCPUs (AMD EPYC).", "r²SCAN single point in our DFT code, 3 runs (117 to 176 atoms): 123 to 195 s each on 16 vCPUs (AMD EPYC, Intel Xeon)."]}